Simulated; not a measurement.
{"fragment": "Al", "formula": "Al", "covered_by": "Al*, 12 in the cell, or 11.6 a nm²", "face": "Ir(111)", "about": "Part of a network of reactions for the thermal atomic layer deposition of Ir on itself. The slab was cut from the crystal at rev-vdW-DF2's lattice (a = 3.859 Å), and is 11.1 Å thick, with its lowest 67% of atoms held. In rev-vdW-DF2's tests of this slab with Cl, CO and an adatom, a finer k-mesh than the energies' moved an energy of adsorption by up to 0.02 eV (1.0%), a wider cell (where the site was the same) by 0.05 eV (2.3%), and more held layers by 0.06 eV (2.9%), where the percentages are of those energies' mean size.", "method": "Plane-wave PAW DFT in our DFT code. rev-vdW-DF2 made the structures and vibrations, from starts that learned potentials proposed, and r²SCAN+rVV10, optB88-vdW and RPBE are single points on those structures. optB88-vdW is close kin to rev-vdW-DF2, so their agreement shows little. RPBE has no dispersion, so it binds large fragments too weakly, to the slab and to each other. A star marks what is adsorbed. Energies are electronic, with no zero-point energy unless they say so. PET-MAD ran with D3 dispersion. The slab is Ir96, with its lowest 64 atoms held, in a cell of 1.03 nm² by 27.5 Å, with a dipole correction. Its k-mesh is 2×2 shifted for structures and 3×3 shifted for energies, which are extrapolated from a Gaussian smearing of 0.2 eV. Each energy had a search for lower electronic states. rev-vdW-DF2's also tested for a magnet, and the other methods have spin only where it found one. In a bond or a structure the slab's atoms are marked (s) and the layer's (l), and z is from the slab's highest atom under the layer alone. Atoms count as bonded within 1.22 times the sum of their covalent radii plus 0.1 Å, and hollows of different stacking aren't told apart. Wavenumbers are with the slab held still, so by the reduced mass the stretch of a bond to one of its atoms is too low, by up to about half where that atom is much the lighter. The layer is held still too, so the stretch of a heavy atom's bond to one of its light atoms can be several times too low. The layer serves as the surface. Its atoms stay near their places in the lowest arrangement found in which all touch the slab, and none of the slab's moves by over about 1.8 Å. Each energy is taken against that layer alone. Whatever the equation names is added to the whole layer. Whether such a layer would form, or last at a process's temperature, isn't tested here.", "the_layer_alone_in_rev-vdW-DF2": {"copies_by_their_bonds": {"Al to 3 Ir": 12}, "contacts_of_bonding_length_between_copies": {"Al–Al": 24}}, "known_errors": ["Against 9 binding energies of H, O and small molecules on Ru, Rh and Ir, derived from measurements, the mean absolute error was 0.33 eV (29% of the mean size) in rev-vdW-DF2, 0.49 (43%) in r²SCAN+rVV10, 0.33 (29%) in optB88-vdW and 0.29 (25%) in RPBE. In rev-vdW-DF2, all of them were too strong. RPBE's error is mostly that of NH₃ and two alkanes, which it binds too weakly or not at all. In rev-vdW-DF2, 7 differences between them of over 0.2 eV (0.61 on average) were 25% off, and 100% had the right sign. So rev-vdW-DF2 missed our pass mark (0.2 eV and 25%, with differences under 50% off and 85% right in sign). Trends between faces are barely tested. No measured case had a halogen, a precursor or a large ligand, or was on Mo or a compound.", "That check is of clean faces. Among spectators only two values were checked, water's binding among O on Ru and CO's barrier to burning among O on Rh (with 0.44 of a layer, against the measured 0.5), and the mean absolute error was 0.18 eV (20% of the mean size) in rev-vdW-DF2, 0.33 (37%) in r²SCAN+rVV10, 0.18 (21%) in optB88-vdW and 0.27 (30%) in RPBE. These are too few for a pass.", "A lower arrangement may exist. A fragment that is no step's reactant has seldom had such a start.", "Of 161 random states and tops on covered faces, a search twice as long from another seed found one lower by over 0.1 eV for 29 (18%), by 1.12 eV at most, and only a higher one for 25. It found one for 1 of the 2 that had none.", "In 14 random cases with no spin in the narrower cells, VASP's r²SCAN+rVV10 gave the saddles' heights over their two ends within 0.008 eV of this program's on average (1.0% of their mean size), and 0.04 eV at worst."], "search": "The learned potential PET-MAD relaxed 32 starts. Another learned potential relaxed the lowest again, with more starts. DFT relaxed 3 of the proposed structures.", "reaction": "Al(solid) → Al*", "its_energy_eV": {"covered": {"rev-vdW-DF2": -0.37, "r²SCAN+rVV10": -0.63, "optB88-vdW": -0.32, "RPBE": -0.34, "range": "0.31 eV, 75% of their mean size (0.31 eV without RPBE)", "signs": "agree"}, "clean": {"rev-vdW-DF2": -1.25, "r²SCAN+rVV10": -1.29, "optB88-vdW": -1.3, "RPBE": -0.91}}, "rise_from_the_clean_face_eV": {"rev-vdW-DF2": 0.88, "r²SCAN+rVV10": 0.66, "optB88-vdW": 0.98, "RPBE": 0.56, "range": "0.42 eV, 55% of their mean size (0.32 eV without RPBE)", "signs": "agree"}, "in_rev-vdW-DF2": {"bonded": "Al to 5 Al and 3 Ir", "bonded_on_the_clean_face": "Al to 3 Ir", "bonds_to_the_slab_Å": {"Al1–Ir(s)": [2.51, 2.61, 2.64], "Al1–Al(l)": [2.75, 2.76, 2.85, 2.98, 3.13]}, "bader_charge_e": 1.03, "work_function_eV": {"the_layer_alone": 4.6, "with_it": 4.58}, "wavenumbers_cm-1": "194 225 254", "structure_Å": "Al1 0.00 0.00 2.02; Ir(s) 0.22 1.68 0.04; Ir(s) 1.57 -0.69 0.02; Ir(s) -1.16 -0.70 -0.09; Al(l) 2.98 0.09 2.04; Al(l) 1.57 2.71 2.02; Al(l) -2.49 -1.39 1.99; Al(l) 1.53 -2.30 2.04; Al(l) -1.17 2.49 2.02"}, "notes_on_the_results": {"doubts": ["Al* moves an atom of the slab or the layer by 1.57 Å, so it doesn't simply lie on the face as that was cut."]}, "run_times": ["a search for a fragment's layers with the learned potential PET-MAD (116 atoms): 816 s on 16 vCPUs (AMD EPYC).", "anneals by molecular dynamics, and relaxations with a learned potential, and not DFT (108 atoms): 103 s on one shared H100.", "relaxations with a learned potential, and not DFT, 2 runs (108 to 109 atoms): 1 to 6 s each on one shared H100.", "rev-vdW-DF2 relaxation of a slab in our DFT code, 8 runs (108 to 109 atoms): 67 to 174 s each on 16 vCPUs (AMD EPYC, Intel Xeon).", "rev-vdW-DF2 single point on a slab in our DFT code, with a search for lower electronic states, 4 runs (108 to 109 atoms): 58 to 670 s each on 16 vCPUs (AMD EPYC, Intel Xeon).", "a search for a fragment's poses with the learned potential PET-MAD (109 atoms): 240 s on 16 vCPUs (Intel Xeon).", "r²SCAN+rVV10 single point on a slab in our DFT code, with a search for lower electronic states, 2 runs (108 to 109 atoms): 266 to 331 s each on 16 vCPUs (AMD EPYC).", "optB88-vdW single point on a slab in our DFT code, with a search for lower electronic states, 2 runs (108 to 109 atoms): 74 to 121 s each on 16 vCPUs (AMD EPYC).", "RPBE single point on a slab in our DFT code, with a search for lower electronic states, 2 runs (108 to 109 atoms): 69 to 77 s each on 16 vCPUs (AMD EPYC).", "rev-vdW-DF2 force constants of an adsorbate by finite differences in our DFT code (109 atoms): 220 s on 16 vCPUs (AMD EPYC)."]}